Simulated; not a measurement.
{"material": "amorphous SiO₂/largely crystalline HfO₂ with an oxide layer of 75% Ac and 25% Pb", "family": "dipole layers between amorphous silica and largely crystalline hafnia", "design": {"dopant": "Pb", "codopant": "Ac", "share": 75}, "added_cations_1e14_per_cm2": {"Ac": 5.44, "Pb": 1.81}, "method": "Learned potentials made this structure. NEP89 quenched the two films, and PET-MAD relaxed them, and then, with every mass set to 25 u, melted the middle of the stack at 5000 K, held it at 3200 K for 4.5 ps, cooled it to 1400 K in 9 ps and then to 100 K, and relaxed it. r²SCAN at 500 eV (PAW, Γ point, dipole correction) then relaxed it for up to 12 steps, towards 0.12 eV/Å. Atoms tagged 0 stayed where the potentials put them, and those tagged 2 moved as one body. The undoped stacks' and crystalline oxides' values were calculated beforehand in the DFT code, with the same PAW files. A threshold shift is the vacuum step of a blank, which is the same stack with a layer of HfO₂, less this stack's.", "check_against_measurements": "This method missed its check: for six elements, differences between mean shifts were 0.32 V off, where 0.25 was allowed and predicting no change gives 0.44. That supports a large change's direction, and not its size. The other quantities are unchecked. No measured shift was compared for Ac. No measured shift was compared for Pb.", "limits": "There is no silicon channel, gate metal or fixed charge, and the layer was put at the interface by hand. The potentials have no explicit long-range electrostatics. PET-MAD's energies favour large dipoles more than r²SCAN's do, so it probably exaggerates differences between layers. The slab's free faces can set its gap. The melt's height is fixed by an assumed volume for each oxide, which the added thickness mostly repeats.", "note": "This is one small glass. Its step scatters from glass to glass by 0.6 to 1.2 V, depending on the layer, so only the mean of many is a prediction. A state's shares are as the DFT code divides it among the atoms, and another division would give other shares.", "zero_of_the_shifts": "The blank only adds HfO₂ to HfO₂, which should shift nothing, yet its vacuum step lies 0.26 ± 0.05 V from that of the stack with no layer, for an unknown cause. So the zero of these shifts is unsure by about that much, and those from the blank were mostly more negative than the measured ones.", "threshold_shift_of_all_cells_V": {"mean": -0.815, "standard_error": 0.072, "cells": 127, "mean_from_the_stack_with_no_layer": -0.549}, "r2SCAN": {"vacuum_step_hafnia_less_silica_eV": -0.247, "slab_gap_eV": 3.652, "highest_filled_state_shares": {"O": 0.84, "Si": 0.0, "Hf": 0.03, "Ac": 0.01, "Pb": 0.12}, "lowest_empty_state_shares": {"O": 0.61, "Si": 0.36, "Hf": 0.0, "Ac": 0.02, "Pb": 0.01}, "threshold_shift_V": -1.361, "largest_force_left_eV_per_angstrom": 0.156, "dopants": {"Ac": {"effective_coordination_number": 6.01, "oxygen_bond_angstrom": 2.56, "share_of_its_oxygens_on_Si": 0.4, "share_of_its_oxygens_on_Hf": 0.6}, "Pb": {"effective_coordination_number": 3.15, "oxygen_bond_angstrom": 2.323, "share_of_its_oxygens_on_Si": 0.17, "share_of_its_oxygens_on_Hf": 0.83}}, "Si_O_Si_bridges": 43, "oxygens_on_one_Si": 9, "O_O_bonds": 0}, "structure_from_the_learned_potentials": {"cell_angstrom": [10.5, 10.5, 30.0], "elements": "O O O Si O Si O Si O O O Si Si O Si O Si O O Si O O O Si Si O O O Si Si O Si O Si O Si O Si O Si O O Si O Si O O O O Si O O O O O O O O O O Si O Si O Si O O O O O Si O Hf Hf O Hf O O O O O O Hf O Hf Hf O Hf O Hf O O O O O Hf Hf Hf O O Hf O Hf O O O O Hf Hf O O O Hf O O O Hf O O Hf O O O Hf O O O O O O Hf O Hf O O O Hf O O Hf O O Hf O O O Ac O Ac O Pb Ac Pb O O Ac O O Ac O O O Ac", "tags": "1110100110100011111010010000001110010101011001001011010100111100100011102221121221221211112211121112121211212121221211222122212121112122121212211111111111111111111", "positions_angstrom": [[2.32, 5.597, 9.883], [6.72, 10.336, 11.639], [4.607, 0.249, 9.991], [3.048, 6.274, 8.635], [5.876, 6.043, 10.081], [3.704, 4.766, 6.169], [3.866, 1.414, 7.68], [7.409, 0.087, 13.07], [0.769, 9.732, 13.607], [5.513, 8.206, 5.555], [6.541, 4.899, 12.339], [8.765, 9.824, 6.487], [5.03, 0.634, 8.497], [2.208, 0.648, 5.731], [0.844, 7.107, 11.414], [8.215, 1.516, 12.703], [5.661, 7.349, 9.181], [10.098, 7.789, 12.179], [8.543, 1.574, 9.978], [8.962, 6.721, 6.679], [4.288, 9.494, 12.288], [8.94, 5.704, 7.958], [10.147, 10.12, 5.643], [3.198, 6.073, 13.118], [7.987, 1.631, 8.474], [7.657, 6.452, 5.708], [0.04, 3.918, 9.116], [5.44, 9.821, 7.605], [5.764, 9.775, 5.998], [8.961, 4.293, 8.755], [2.156, 7.083, 12.375], [5.313, 9.748, 11.093], [1.782, 0.175, 10.254], [3.611, 1.467, 6.079], [2.461, 5.691, 5.566], [5.959, 5.879, 13.604], [8.666, 0.412, 7.677], [9.26, 1.375, 11.392], [1.766, 6.825, 7.813], [1.305, 9.532, 9.353], [6.324, 6.992, 7.752], [7.907, 4.37, 10.079], [3.825, 3.504, 11.405], [6.371, 1.542, 8.547], [6.106, 6.777, 6.147], [9.846, 10.354, 11.483], [8.414, 3.063, 7.825], [5.112, 5.533, 5.743], [1.041, 8.081, 10.039], [1.471, 6.856, 6.204], [5.987, 8.568, 10.144], [0.354, 5.498, 11.231], [4.819, 0.511, 5.403], [4.04, 2.396, 12.524], [8.879, 8.308, 7.084], [5.184, 3.602, 10.469], [3.632, 4.993, 7.79], [3.628, 3.132, 5.757], [4.655, 6.875, 13.28], [10.333, 2.52, 11.682], [9.978, 9.313, 12.783], [8.526, 9.48, 13.499], [1.202, 9.896, 6.149], [1.726, 8.403, 5.67], [6.395, 4.68, 10.695], [1.096, 9.805, 7.754], [4.09, 7.516, 8.833], [7.354, 10.024, 5.671], [0.858, 2.943, 14.211], [2.283, 3.284, 10.724], [1.191, 4.434, 10.217], [10.402, 6.494, 5.937], [4.174, 9.425, 24.163], [9.431, 9.42, 24.175], [5.32, 0.672, 24.597], [8.492, 2.334, 16.939], [2.09, 4.158, 20.763], [0.394, 2.42, 22.779], [6.818, 1.336, 16.608], [5.646, 5.924, 22.778], [5.317, 4.174, 24.592], [7.162, 5.995, 18.949], [4.17, 5.921, 24.163], [8.177, 2.42, 22.592], [3.106, 9.304, 20.329], [1.512, 0.672, 23.061], [9.815, 3.933, 19.961], [1.128, 4.383, 15.462], [5.694, 7.057, 16.957], [5.921, 4.326, 19.075], [0.397, 9.421, 22.78], [8.172, 5.923, 22.592], [4.415, 9.148, 18.653], [4.29, 7.591, 20.617], [5.516, 4.085, 17.135], [1.506, 7.67, 23.057], [5.741, 7.664, 19.074], [2.96, 2.164, 20.509], [6.962, 4.049, 20.943], [2.88, 0.676, 24.536], [0.344, 0.254, 19.206], [0.074, 7.666, 24.59], [2.839, 6.108, 20.429], [5.316, 7.672, 24.594], [4.324, 5.753, 18.889], [9.763, 8.915, 19.647], [8.135, 0.672, 24.554], [4.151, 5.686, 16.615], [4.171, 2.421, 24.165], [3.625, 0.792, 14.945], [2.919, 5.918, 22.574], [9.733, 0.96, 17.674], [1.508, 4.17, 23.058], [2.925, 9.432, 22.575], [1.724, 7.686, 20.976], [5.652, 9.425, 22.784], [8.379, 2.581, 20.533], [10.301, 3.784, 17.065], [2.877, 4.173, 24.531], [9.428, 2.417, 24.175], [0.392, 5.919, 22.775], [4.545, 2.943, 19.581], [8.131, 7.672, 24.548], [6.762, 4.172, 23.074], [0.073, 4.169, 24.593], [1.636, 0.502, 20.931], [2.924, 2.419, 22.574], [1.625, 2.102, 18.951], [2.877, 7.674, 24.526], [6.967, 0.846, 20.82], [8.11, 9.632, 20.475], [8.066, 3.336, 15.216], [9.426, 5.918, 24.174], [9.455, 0.868, 20.527], [8.13, 4.171, 24.548], [8.18, 9.429, 22.593], [0.965, 3.993, 18.677], [0.078, 0.669, 24.595], [1.239, 6.009, 19.046], [6.766, 0.673, 23.078], [7.022, 9.28, 18.822], [5.651, 2.422, 22.784], [6.761, 7.673, 23.075], [7.522, 2.864, 18.672], [7.237, 6.648, 14.131], [6.305, 0.204, 14.199], [5.443, 2.424, 14.919], [3.66, 4.941, 12.097], [9.146, 6.346, 20.32], [10.27, 5.538, 14.752], [1.171, 7.775, 17.312], [5.614, 0.733, 18.617], [7.629, 5.974, 16.298], [5.318, 4.975, 14.789], [1.804, 9.432, 18.718], [1.95, 1.174, 12.786], [7.136, 7.812, 20.91], [4.121, 0.524, 20.515], [9.187, 4.143, 13.257], [2.444, 4.505, 17.094], [3.123, 7.434, 16.394], [2.702, 5.455, 14.52], [4.418, 9.193, 14.736]]}, "structure_after_r2SCAN": {"cell_angstrom": [10.5, 10.5, 30.0], "elements": "O O O Si O Si O Si O O O Si Si O Si O Si O O Si O O O Si Si O O O Si Si O Si O Si O Si O Si O Si O O Si O Si O O O O Si O O O O O O O O O O Si O Si O Si O O O O O Si O Hf Hf O Hf O O O O O O Hf O Hf Hf O Hf O Hf O O O O O Hf Hf Hf O O Hf O Hf O O O O Hf Hf O O O Hf O O O Hf O O Hf O O O Hf O O O O O O Hf O Hf O O O Hf O O Hf O O Hf O O O Ac O Ac O Pb Ac Pb O O Ac O O Ac O O O Ac", "tags": "1110100110100011111010010000001110010101011001001011010100111100100011102221121221221211112211121112121211212121221211222122212121112122121212211111111111111111111", "positions_angstrom": [[2.269, 5.574, 9.828], [6.804, 10.406, 11.577], [4.64, 0.274, 9.991], [3.048, 6.274, 8.635], [5.956, 6.077, 10.064], [3.704, 4.766, 6.169], [3.866, 1.414, 7.68], [7.512, 0.212, 12.996], [0.849, 9.77, 13.723], [5.513, 8.206, 5.555], [6.549, 4.818, 12.261], [8.765, 9.824, 6.487], [5.03, 0.634, 8.497], [2.208, 0.648, 5.731], [0.893, 7.198, 11.325], [8.332, 1.64, 12.621], [5.664, 7.38, 9.191], [10.21, 7.929, 12.135], [8.614, 1.55, 9.949], [8.962, 6.721, 6.679], [4.345, 9.661, 12.346], [8.94, 5.704, 7.958], [10.147, 10.12, 5.643], [3.376, 6.284, 12.841], [7.987, 1.631, 8.474], [7.657, 6.452, 5.708], [0.04, 3.918, 9.116], [5.44, 9.821, 7.605], [5.764, 9.775, 5.998], [8.961, 4.293, 8.755], [2.319, 7.261, 12.082], [5.353, 9.818, 11.129], [1.939, 0.159, 10.225], [3.611, 1.467, 6.079], [2.461, 5.691, 5.566], [6.09, 5.981, 13.43], [8.666, 0.412, 7.677], [9.413, 1.517, 11.34], [1.766, 6.825, 7.813], [1.346, 9.567, 9.34], [6.324, 6.992, 7.752], [7.933, 4.365, 10.07], [3.871, 3.597, 11.315], [6.371, 1.542, 8.547], [6.106, 6.777, 6.147], [10.1, 10.557, 11.554], [8.414, 3.063, 7.825], [5.112, 5.533, 5.743], [0.981, 8.11, 9.923], [1.471, 6.856, 6.204], [5.966, 8.593, 10.169], [0.379, 5.58, 11.214], [4.819, 0.511, 5.403], [4.147, 2.584, 12.502], [8.879, 8.308, 7.084], [5.202, 3.605, 10.314], [3.632, 4.993, 7.79], [3.628, 3.132, 5.757], [4.858, 7.034, 13.031], [10.395, 2.762, 11.494], [10.113, 9.431, 12.799], [8.623, 9.599, 13.422], [1.202, 9.896, 6.149], [1.726, 8.403, 5.67], [6.397, 4.666, 10.624], [1.096, 9.805, 7.754], [4.09, 7.516, 8.833], [7.354, 10.024, 5.671], [0.913, 3.216, 14.07], [2.333, 3.307, 10.713], [1.164, 4.398, 10.252], [10.402, 6.494, 5.937], [4.533, 9.809, 23.82], [9.789, 9.804, 23.832], [5.679, 1.056, 24.254], [8.818, 2.715, 16.646], [2.408, 4.525, 20.434], [0.753, 2.804, 22.435], [7.252, 1.641, 16.269], [6.005, 6.308, 22.435], [5.675, 4.558, 24.249], [7.395, 6.37, 18.533], [4.529, 6.305, 23.819], [8.535, 2.804, 22.249], [3.417, 9.67, 19.925], [1.87, 1.056, 22.717], [10.146, 4.228, 19.673], [1.275, 4.716, 15.2], [5.816, 7.421, 16.581], [6.242, 4.675, 18.762], [0.756, 9.805, 22.436], [8.53, 6.307, 22.248], [4.695, 9.56, 18.157], [4.614, 7.988, 20.161], [5.621, 4.195, 16.938], [1.865, 8.054, 22.713], [6.025, 8.055, 18.582], [3.293, 2.536, 20.188], [7.372, 4.483, 20.602], [3.239, 1.06, 24.192], [0.675, 0.635, 18.861], [0.432, 8.05, 24.247], [3.15, 6.482, 20.085], [5.675, 8.056, 24.25], [4.598, 6.045, 18.577], [10.062, 9.276, 19.268], [8.493, 1.056, 24.21], [4.382, 5.906, 16.426], [4.53, 2.805, 23.822], [3.764, 0.974, 14.9], [3.278, 6.302, 22.23], [10.134, 1.39, 17.336], [1.866, 4.554, 22.714], [3.284, 9.816, 22.232], [2.079, 8.081, 20.634], [6.01, 9.809, 22.44], [8.7, 2.911, 20.205], [10.484, 4.254, 16.852], [3.236, 4.557, 24.188], [9.787, 2.801, 23.831], [0.75, 6.303, 22.431], [4.935, 3.335, 19.471], [8.49, 8.056, 24.205], [7.121, 4.556, 22.731], [0.432, 4.553, 24.249], [1.961, 0.862, 20.588], [3.283, 2.803, 22.231], [1.979, 2.459, 18.617], [3.236, 8.058, 24.182], [7.296, 1.209, 20.492], [8.427, 9.972, 20.114], [8.223, 3.95, 15.106], [9.784, 6.302, 23.83], [9.779, 1.212, 20.18], [8.489, 4.555, 24.205], [8.539, 9.813, 22.249], [1.279, 4.332, 18.384], [0.436, 1.053, 24.252], [1.541, 6.358, 18.734], [7.125, 1.057, 22.734], [7.312, 9.645, 18.466], [6.009, 2.806, 22.441], [7.12, 8.057, 22.732], [7.836, 3.213, 18.353], [7.5, 6.636, 13.761], [6.428, 0.352, 14.128], [5.576, 2.631, 14.738], [3.805, 5.112, 11.842], [9.354, 6.621, 19.953], [10.355, 5.882, 14.528], [1.277, 8.1, 17.061], [5.944, 1.168, 18.292], [8.358, 6.236, 15.816], [5.394, 5.197, 14.646], [2.088, 9.777, 18.347], [2.176, 1.161, 12.925], [7.488, 8.178, 20.588], [4.428, 0.872, 20.141], [9.237, 4.425, 12.979], [2.649, 4.718, 16.784], [3.193, 7.568, 16.176], [2.794, 5.701, 14.205], [4.649, 9.287, 14.928]]}, "run_times": ["melt and quench of 2 cells with the learned potential PET-MAD, 64 runs (163 atoms): 2,033 to 6,212 s each on 4 vCPUs (AMD EPYC, Intel Xeon).", "r²SCAN relaxation, 128 runs (163 atoms): 341 to 1,994 s each on 16 vCPUs (AMD EPYC, Intel Xeon).", "HSE06 single point, 4 runs (163 atoms): 802 to 1,280 s each on 16 vCPUs (AMD EPYC, Intel Xeon)."]}